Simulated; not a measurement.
{"title": "H(g) + SiH₂Cl* → SiH₂* + HCl(g), at a surface Si atom on otherwise H-covered 3C-SiC(001)-2×1", "sort": "abstraction by a radical", "process": "epitaxy on 3C-SiC from the vapour, or its doping, pretreatment or contamination", "equation": "H(g) + SiH₂Cl* → SiH₂* + HCl(g)", "surface": "H-covered 3C-SiC(001)-2×1: rows of dimers, eight to a cell, on the face that ends in Si. Each dangling bond bears H, except at the reacting site. The site is the two atoms of one dimer (Si and Si), of which the first bears SiH₂Cl and the second H. The step takes place at the first of those two atoms. In the equation, * marks a group on the surface.", "molecules": ["atomic hydrogen"], "series": [{"series": "abstraction by a radical, as the reaction changes (crystal: 3C-SiC; face: (001)-2×1; cover of the other sites: H; other atom's group: H; at a surface Si atom)", "what_changes": "the reaction", "here": "H(g) + SiH₂Cl* → SiH₂* + HCl(g)"}, {"series": "abstraction by a radical, as the crystal changes (reaction: H(g) + SiH₂Cl* → SiH₂* + HCl(g); face: (001)-2×1; cover of the other sites: H; other atom's group: H)", "what_changes": "the crystal", "here": "3C-SiC, at a surface Si atom"}], "method": {"slab": "The slab has 7 atomic layers, and was built at the bulk's r²SCAN+rVV10 lattice constants. Its lowest two layers are held, as is the underside's ending of H on dimers. The top's reconstruction and cover were chosen, and weren't tested against others. For this record DFT relaxed all but the 48 held atoms of the slab's 147 (Si₆₅C₄₈H₃₃Cl), in a periodic cell of 12.31 by 12.31 Å at 90° (1.52 nm²) that is 27.5 Å high.", "dft": "Plane-wave PAW DFT in our DFT code, with a cutoff of 510 eV (around which the plane waves fade out), a 2×2 mesh of k-points shifted from Γ by 0.5 and 0.5 of a step, Gaussian smearing of 0.02 eV and a dipole correction. Each gas is one molecule in a box, at the same cutoff. Structures were converged on r²SCAN+rVV10's own forces, to 0.03 eV/Å unless a doubt says otherwise, by our optimiser, in which a learned potential only chooses the next point. Each energy is then a single point with a search for lower electronic states, magnetic ones included. The values in HSE06-D3(BJ), rev-vdW-DF2, RPBE and ωB97M-V are such single points on r²SCAN+rVV10's structures, and not those methods' own minima or saddles. RPBE has no dispersion term, so can put a state that dispersion binds, as it does a large adsorbed molecule, far too high.", "search": "Paths were searched with the potential PET-MAD (PET-MAD-S 1.6, learned from r²SCAN without spin), with D3(BJ) added. From 1 choice of reacting atoms it relaxed 80 poses with the bonds half made, tried to climb from 4 of them to saddles, and drove the bonds from 10 other starts, and found 9 paths, repeats included. 2 of the lowest paths were then tried in DFT. The record gives one that runs downhill from the gas if there is one, and otherwise the lowest, preferring those without side reactions. Each saddle has a negative curvature in DFT, and was followed down on both sides. A lower path, or another reaction altogether, may exist. Any barrier between the gas and the path's start wasn't searched for in DFT.", "zero_point_terms": "They are harmonic, from the vibrations of 6 atoms at and around the reacting bonds, with all the others held. Each is for r²SCAN+rVV10's own states, and needn't suit a method whose value is between others.", "warnings": "The optimiser's points go through the program's interface for dynamics, which can warn of a trajectory's energy whenever the search jumps to an unrelated structure. A real change of electronic state at a given structure shows against its single point, and is then listed as a doubt."}, "known_errors": ["This sort of step missed our check against measurements. Against 3 measured activation energies for an H atom to take hydrogen from silicon or diamond, with zero-point terms added and the lowest of our mechanisms for each, r²SCAN+rVV10 was off by 0.15 eV on average (131% of their mean size), and too low in each. Most of that error is diamond's, as silicon has almost no barrier.", "In 94 random steps of this kind, a second search with two to four times the tries found a path more than 0.1 eV lower, or one with no barrier, in 6, where barriers averaged 1.0 eV. Six slower ones hadn't ended, and neither search can find a mechanism that wasn't among its routes.", "On our structures, mostly of non-metals, VASP's single points repeated 133 of r²SCAN+rVV10's barriers to 0.008 eV on average (1% of their mean size), and 159 reaction energies to 0.012 eV (1%). A finer k-mesh moved such values by under 0.01 eV on average (under 1%), and by 0.17 eV at most.", "Energies are electronic ones, extrapolated to no smearing, with no zero-point, thermal or entropy terms and no spin–orbit coupling. They hold for this slab and coverage, and the slab's size wasn't varied for this case."], "reacting_bonds": {"site_and_mechanism": "the radical bonds to the Cl atom", "bonds_to_form": ["H148–Cl145"], "bonds_to_break": ["Si144–Cl145"]}, "outcome": "One saddle was found on the path.", "values": [{"quantity": "barrier", "definition": "The energy of the saddle less that of intermediate 1. That minimum lies above the reactants apart in ωB97M-V, so there the rise from the gas is larger.", "eV": {"r²SCAN+rVV10": 0.45, "HSE06-D3(BJ)": 0.56, "rev-vdW-DF2": 0.31, "RPBE": 0.32, "ωB97M-V": 0.7}, "agreement": "The slab's 4 methods with dispersion span 0.39 eV, or 87% of r²SCAN+rVV10's value.", "zero_point_term_to_add_eV": {"r²SCAN+rVV10": -0.01}}, {"quantity": "saddle's energy from the gas", "definition": "The energy of the saddle less that of the reactants apart. It's negative where the saddle lies below the gas's level.", "eV": {"r²SCAN+rVV10": 0.36, "HSE06-D3(BJ)": 0.52, "rev-vdW-DF2": 0.23, "RPBE": 0.42, "ωB97M-V": 0.74}, "agreement": "The slab's 4 methods with dispersion agree on the sign, and span 0.51 eV, or 142% of r²SCAN+rVV10's value. RPBE, without dispersion, has the same sign as r²SCAN+rVV10.", "zero_point_term_to_add_eV": {"r²SCAN+rVV10": 0.02}}, {"quantity": "reverse barrier", "definition": "The energy of the saddle less that of the path's end.", "eV": {"r²SCAN+rVV10": 0.44, "HSE06-D3(BJ)": 0.58, "rev-vdW-DF2": 0.42, "RPBE": 0.55, "ωB97M-V": 0.68}, "agreement": "The slab's 4 methods with dispersion span 0.26 eV, or 59% of r²SCAN+rVV10's value.", "zero_point_term_to_add_eV": {"r²SCAN+rVV10": -0.09}}, {"quantity": "largest rise", "definition": "Each method's own largest rise from one state to a later one, between the reactants and the products, among the states that it calculated. In r²SCAN+rVV10 it's from intermediate 1 to the saddle.", "eV": {"r²SCAN+rVV10": 0.45, "HSE06-D3(BJ)": 0.56, "rev-vdW-DF2": 0.31, "RPBE": 0.42, "ωB97M-V": 0.74}, "agreement": "The slab's 4 methods with dispersion span 0.43 eV, or 96% of r²SCAN+rVV10's value.", "zero_point_term_to_add_eV": {"r²SCAN+rVV10": -0.01}}, {"quantity": "adsorption energy", "definition": "The energy of intermediate 1 less that of the reactants apart. It's negative where the gas binds, before it reacts. Only places near the reacting sites were searched.", "eV": {"r²SCAN+rVV10": -0.09, "HSE06-D3(BJ)": -0.04, "rev-vdW-DF2": -0.09, "RPBE": 0.1, "ωB97M-V": 0.03}, "agreement": "The slab's 4 methods with dispersion lie on both sides of zero, and span 0.12 eV. RPBE, without dispersion, has the opposite sign to r²SCAN+rVV10.", "zero_point_term_to_add_eV": {"r²SCAN+rVV10": 0.03}}, {"quantity": "reaction energy", "definition": "The energy of the products apart less that of the reactants apart. It's negative where the step releases energy. The surface after was relaxed from this path's end, and may not be in its lowest form.", "eV": {"r²SCAN+rVV10": 0.05, "HSE06-D3(BJ)": 0.11, "rev-vdW-DF2": -0.07, "RPBE": -0.2, "ωB97M-V": 0.2}, "agreement": "The slab's 4 methods with dispersion disagree on the sign, and span 0.27 eV. RPBE, without dispersion, has the opposite sign to r²SCAN+rVV10.", "zero_point_term_to_add_eV": {"r²SCAN+rVV10": 0.09}}, {"quantity": "reaction energy before anything leaves", "definition": "The energy of the path's end less that of the reactants apart.", "eV": {"r²SCAN+rVV10": -0.08, "HSE06-D3(BJ)": -0.06, "rev-vdW-DF2": -0.19, "RPBE": -0.13, "ωB97M-V": 0.05}, "agreement": "The slab's 4 methods with dispersion disagree on the sign, and span 0.24 eV. RPBE, without dispersion, has the same sign as r²SCAN+rVV10.", "zero_point_term_to_add_eV": {"r²SCAN+rVV10": 0.11}}, {"quantity": "desorption energy of what leaves", "definition": "The energy of the products apart less that of the path's end. It includes the surface's relaxation afterwards, and no barrier to it was searched for.", "eV": {"r²SCAN+rVV10": 0.13, "HSE06-D3(BJ)": 0.17, "rev-vdW-DF2": 0.12, "RPBE": -0.08, "ωB97M-V": 0.14}, "agreement": "The slab's 4 methods with dispersion agree on the sign, and span 0.05 eV, or 38% of r²SCAN+rVV10's value. RPBE, without dispersion, has the opposite sign to r²SCAN+rVV10.", "zero_point_term_to_add_eV": {"r²SCAN+rVV10": -0.02}}], "rate_constants": {"about": "log₁₀ of rates in s⁻¹ over one saddle at one site, by harmonic transition-state theory. Each takes its method's energies, and r²SCAN+rVV10's quantum vibrations of the atoms that the zero-point terms cover, with those under 50 cm⁻¹ raised to that. The spread is that of the methods with dispersion. It isn't the whole error, since tunnelling, other paths, anharmonic motion and the other atoms' entropy are left out. None is given where a barrier is too low for the theory, or from a molecule that the method binds by under 3kT. They haven't been checked against measurements, and aren't rates of growth or etching.", "tables": [{"of": "From the gas over the saddle. It's for a free site and an ideal gas at 1 Torr, and holds while adsorbed molecules mostly desorb again. None is given where they would mostly fill the site.", "rates": [{"celsius": 1100, "log10_per_second": {"r²SCAN+rVV10": 4.4, "HSE06-D3(BJ)": 3.9, "rev-vdW-DF2": 4.9, "RPBE": 4.2, "ωB97M-V": 3.1}, "spread_in_decades": 1.8}, {"celsius": 1350, "log10_per_second": {"r²SCAN+rVV10": 4.7, "HSE06-D3(BJ)": 4.2, "rev-vdW-DF2": 5.1, "RPBE": 4.5, "ωB97M-V": 3.5}, "spread_in_decades": 1.6}, {"celsius": 1600, "log10_per_second": {"r²SCAN+rVV10": 4.9, "HSE06-D3(BJ)": 4.4, "rev-vdW-DF2": 5.2, "RPBE": 4.7, "ωB97M-V": 3.9}, "spread_in_decades": 1.3}]}]}, "notes": ["Where two minima follow each other on the path, the saddle between them wasn't located. They can differ in conformation or in bonding.", "In the potential, 9 of the 9 paths that were found reached the product with no saddle."], "states": {"about": "All of these are r²SCAN+rVV10's, unless a key names another method. An atom's number is its place in the cell, and a bonded neighbour is any atom within about 1.3 times the sum of the covalent radii, which at a saddle can be a mere contact. Energies count from the surface before the step, with any arriving gas far away. An imaginary wavenumber is from DFT's curvature along a direction that the optimiser's model gave, so its size is a lower limit. Stiff vibrations are the harmonic ones above 1300 cm⁻¹, of the atoms around the reacting bonds alone. Bader's charges are left out where their basins were doubtful, and on a slab with covalent bonds between like atoms, where their signs can mislead. Löwdin's are on another scale, and are too positive by the electrons that their orbitals miss, as their mean shows. Atoms' moments are Hirshfeld's. A slab's gap and edges are those of the whole thin slab at its k-points, surface states and underside included, so they aren't the material's own. Those points omit Γ, so they can overstate even the slab's gap, and serve only to compare states. Where a molecule has no bound empty level, its LUMO is a state of its box. The dipole is the whole cell's, and is positive where its positive end is on top.", "in_order": [{"state": "the surface before the step", "is": "a minimum", "lengths_Å": {"Si144–Cl145": 2.08}, "stiff_vibrations_per_cm": [2228, 2241], "bonded_neighbours_Å": {"Si144": "H146 1.48, H147 1.48, Cl145 2.08, Si11 2.37", "Cl145": "Si144 2.08"}, "loewdin_charges_e": {"Si144": 0.58, "Cl145": -0.27, "mean of all atoms": 0.04}, "gap_eV": {"r²SCAN+rVV10": 2.49, "HSE06-D3(BJ)": 3.03}, "band_edges_from_the_vacuum_eV": {"r²SCAN+rVV10": {"highest_filled": -5.74, "lowest_empty": -3.25}, "HSE06-D3(BJ)": {"highest_filled": -6.07, "lowest_empty": -3.04}}, "dipole_e_Å": -0.07}, {"state": "the arriving gas", "is": "an atom of H", "bonded_neighbours_Å": {"H148": "none"}, "loewdin_charges_e": {"H148": 0.0, "mean of all atoms": 0.0}, "moments_muB": {"molecule": 1.0, "H148": 1.0}}, {"state": "the path's start", "is": "a minimum", "energy_eV": -0.01, "lengths_Å": {"H148–Cl145": 4.16, "Si144–Cl145": 2.08}}, {"state": "intermediate 1", "is": "a minimum", "energy_eV": -0.09, "lengths_Å": {"H148–Cl145": 3.43, "Si144–Cl145": 2.08}, "stiff_vibrations_per_cm": [2223, 2242], "bonded_neighbours_Å": {"Si144": "H147 1.48, H146 1.48, Cl145 2.08, Si11 2.37", "Cl145": "Si144 2.08", "H148": "none"}, "loewdin_charges_e": {"Si144": 0.58, "Cl145": -0.26, "H148": -0.01, "mean of all atoms": 0.04}, "moments_muB": {"cell": 1.0, "H148": 0.84}, "gap_eV": {"r²SCAN+rVV10": 2.47, "HSE06-D3(BJ)": 3.03}, "dipole_e_Å": -0.07}, {"state": "the saddle", "is": "a saddle", "energy_eV": 0.36, "lengths_Å": {"H148–Cl145": 1.55, "Si144–Cl145": 2.33}, "angles_deg": {"Si144–Cl145–H148": 174}, "imaginary_wavenumber_per_cm": 494, "stiff_vibrations_per_cm": [2214, 2242], "bonded_neighbours_Å": {"Si144": "H147 1.48, H146 1.48, Cl145 2.33, Si11 2.35", "Cl145": "H148 1.55, Si144 2.33", "H148": "Cl145 1.55"}, "loewdin_charges_e": {"Si144": 0.42, "Cl145": -0.19, "H148": 0.06, "mean of all atoms": 0.04}, "moments_muB": {"cell": 1.0, "H148": 0.42, "Si144": 0.27, "Cl145": 0.17}, "gap_eV": {"r²SCAN+rVV10": 1.81, "HSE06-D3(BJ)": 2.2}, "dipole_e_Å": -0.03}, {"state": "the path's end", "is": "a minimum", "energy_eV": -0.08, "lengths_Å": {"H148–Cl145": 1.28, "Si144–Cl145": 3.71}, "stiff_vibrations_per_cm": [2196, 2223, 2938], "bonded_neighbours_Å": {"Si144": "H146 1.48, H147 1.48, Si11 2.34", "Cl145": "H148 1.28", "H148": "Cl145 1.28"}, "loewdin_charges_e": {"Si144": 0.2, "Cl145": -0.18, "H148": 0.28, "mean of all atoms": 0.04}, "moments_muB": {"cell": 1.0, "Si144": 0.69}, "gap_eV": {"r²SCAN+rVV10": 1.84, "HSE06-D3(BJ)": 2.27}, "dipole_e_Å": 0.08}, {"state": "the surface after the step", "is": "a minimum", "stiff_vibrations_per_cm": [2195, 2222], "bonded_neighbours_Å": {"Si144": "H146 1.48, H147 1.49, Si11 2.34"}, "loewdin_charges_e": {"Si144": 0.2, "mean of all atoms": 0.04}, "moments_muB": {"cell": 1.0, "Si144": 0.72}, "gap_eV": {"r²SCAN+rVV10": 1.87, "HSE06-D3(BJ)": 2.31}, "band_edges_from_the_vacuum_eV": {"r²SCAN+rVV10": {"highest_filled": -5.08, "lowest_empty": -3.21}, "HSE06-D3(BJ)": {"highest_filled": -5.34, "lowest_empty": -3.03}}, "dipole_e_Å": 0.09}, {"state": "the leaving gas", "is": "a molecule of HCl", "lengths_Å": {"H148–Cl145": 1.28}, "stiff_vibrations_per_cm": [2970], "bonded_neighbours_Å": {"Cl145": "H148 1.28", "H148": "Cl145 1.28"}, "loewdin_charges_e": {"Cl145": -0.19, "H148": 0.28, "mean of all atoms": 0.05}, "homo_lumo_gap_eV": {"r²SCAN+rVV10": 7.77, "HSE06-D3(BJ)": 8.29}}]}, "structures": {"about": "Positions in Å of the reacting groups and the atoms that hold them, with the vacuum along +z. The slab is periodic in its plane, so two bonded atoms may be printed a cell apart. The minima and saddles are r²SCAN+rVV10's.", "the path's start": "Si11 6.50 6.15 13.82; Si144 5.69 6.10 16.05; Cl145 7.37 5.92 17.26; H146 5.00 7.33 16.47; H147 4.85 4.92 16.37; H148 8.72 2.75 19.59", "the saddle": "Si11 6.50 6.14 13.82; Si144 5.77 5.94 16.04; Cl145 7.63 5.08 17.15; H146 5.47 7.23 16.71; H147 4.74 4.94 16.37; H148 8.77 4.48 18.02", "the path's end": "Si11 6.50 6.16 13.83; Si144 5.73 6.25 16.03; Cl145 8.43 4.30 17.67; H146 4.92 7.43 16.42; H147 5.12 5.01 16.58; H148 9.28 3.34 17.57"}, "run_times": ["relaxations with the learned potential PET-MAD and D3(BJ) (147 atoms): 33 s on 8 vCPUs (AMD EPYC).", "search for the step's paths with the learned potential PET-MAD and D3(BJ) (148 atoms): 1,369 s on 16 vCPUs (AMD EPYC).", "r²SCAN+rVV10 relaxation in our DFT code, with the learned potential PET-MAD choosing the steps, 3 runs (146 to 148 atoms): 173 to 363 s each on 16 vCPUs (AMD EPYC, Intel Xeon).", "r²SCAN+rVV10 single point in our DFT code, with a search for lower electronic states, 7 runs (146 to 148 atoms): 95 to 467 s each on 16 vCPUs (AMD EPYC, Intel Xeon).", "r²SCAN+rVV10 relaxation of a molecule in our DFT code, with the learned potential PET-MAD choosing the steps, 2 runs (1 to 2 atoms): 15 to 35 s each on 8 vCPUs (AMD EPYC, Intel Xeon).", "r²SCAN+rVV10 single point of a molecule in our DFT code, with a search for lower electronic states, 2 runs (1 to 2 atoms): 26 to 34 s each on 8 vCPUs (AMD EPYC, Intel Xeon).", "r²SCAN+rVV10 search for saddles and their ends in our DFT code, with the learned potential PET-MAD choosing the steps (148 atoms): 11,529 s on 16 vCPUs (Intel Xeon).", "rev-vdW-DF2 single point of a molecule in our DFT code, with a search for lower electronic states, 2 runs (1 to 2 atoms): 10 to 23 s each on 8 vCPUs (AMD EPYC, Intel Xeon).", "RPBE single point of a molecule in our DFT code, with a search for lower electronic states, 2 runs (1 to 2 atoms): 7 to 13 s each on 8 vCPUs (AMD EPYC, Intel Xeon).", "HSE06-D3(BJ) single point of a molecule in our DFT code, with a search for lower electronic states, 2 runs (1 to 2 atoms): 8 to 22 s each on 8 vCPUs (AMD EPYC, Intel Xeon).", "ωB97M-V single point of a molecule in our DFT code, with a search for lower electronic states, 2 runs (1 to 2 atoms): 18 to 63 s each on 8 vCPUs (AMD EPYC, Intel Xeon).", "rev-vdW-DF2 single point in our DFT code, with a search for lower electronic states (147 atoms): 80 s on 16 vCPUs (AMD EPYC).", "RPBE single point in our DFT code, with a search for lower electronic states (147 atoms): 118 s on 16 vCPUs (Intel Xeon).", "HSE06-D3(BJ) single point in our DFT code, with a search for lower electronic states (147 atoms): 26 s on one H100.", "ωB97M-V single point in our DFT code, with a search for lower electronic states (147 atoms): 89 s on one H100.", "rev-vdW-DF2 single points on 4 structures in our DFT code, with a search for lower electronic states (148 atoms): 465 s on 16 vCPUs (AMD EPYC).", "RPBE single points on 4 structures in our DFT code, with a search for lower electronic states (148 atoms): 666 s on 16 vCPUs (Intel Xeon).", "HSE06-D3(BJ) single points on 4 structures in our DFT code, with a search for lower electronic states (148 atoms): 80 s on one H100.", "ωB97M-V single points on 4 structures in our DFT code, with a search for lower electronic states (148 atoms): 337 s on one H100.", "r²SCAN+rVV10 force constants by finite differences in our DFT code, 5 runs (146 to 148 atoms): 656 to 2,203 s each on 16 vCPUs (AMD EPYC, Intel Xeon).", "r²SCAN+rVV10 force constants by finite differences in our DFT code, 2 runs (1 to 2 atoms): 24 to 49 s each on 8 vCPUs (AMD EPYC, Intel Xeon)."]}